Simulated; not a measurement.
{"material": "YRh₂ on AlN(0001)", "family": "contacts to nitride semiconductors", "design": {"semiconductor": "AlN", "face": "(0001)", "contact": "YRh2"}, "name": "YRh₂ on AlN(0001)", "semiconductor": "AlN", "semiconductor_face": "(0001)", "contact": "YRh2", "contact_structure": "relaxed from COD 1537870", "contact_space_group": "Fd-3m", "spin": "none, so any magnetic order is left out", "terminating_element": null, "segregated_element": null, "method": "Periodic cells of alternating semiconductor and contact, each with two interfaces and its own orientation of the contact, which takes the strain. The learned potential PET-MAD chose each cell's endings and arrangement. Our DFT code then relaxed all but the semiconductor's middle in r²SCAN (PAW, 480 eV). A barrier joins r²SCAN's Fermi level to the bulk's HSE06 band edges through the electrostatic potential in that middle, with spin–orbit coupling in the valence edge. It is the named face's, and the interface energy is the mean of that face's and the opposite one's. The interface energy is against the bulk semiconductor and the strained contact, whose strain energy is the learned potential's, at the chemical potentials given, which are in the middle of any range that is left free, and against the pure element for any added atoms. That with no reservoir has each cell at the potentials that favour it least, of those that the two crystals allow. A relaxation has settled once its forces are under 0.12 eV/Å and the next step promises under 0.03 eV, or once they are under 0.35 eV/Å and two steps have gained under 0.03 eV.", "check_against_measurements": {"summary": "This method failed its comparison with measurements on such contacts. Against published electron barriers of 13 contacts on GaN and AlN, it was 1.16 eV off (root mean square), though studies of n-type and p-type layers differ by more than that among themselves. Within one study, the difference between two contacts was 1.00 eV off, which is worse than the 0.42 eV of predicting none. AlGaN₂, BN, most compounds and interface energies are unchecked. That comparison came before the search was made to favour stoichiometric faces, and a rerun of most of its cases was still worse than predicting none. The calculated gaps of GaN and AlN are 3.15 and 5.61 eV, against a measured 3.43 (Liu et al., MRS Proceedings) and 6.02 (Physical Review B 82, 075208, 2010). So these values are this method's, and aren't known to be a real contact's.", "properties": {}}, "notes": ["with one cell, the barrier is that of the arrangement found, and another search could give a different one", "on this polar face the barrier is rough, as the potential's slope in the semiconductor's middle is followed in a straight line to the face", "every interface is clean and at 0 K; the search lets the outer 3 to 4 Å of each crystal mix, which for a reactive metal can take up most or all of the contact, as that may be only 11 Å thick", "the search is short and can miss the lowest arrangement, and the barriers have no image lowering or band bending", "the k-mesh is shifted to leave out the zone's centre, so states at a band's very edge aren't sampled; a negative barrier means that the Fermi level lies in the band, and its size is rough", "VASP supplied the band edges' small steps from the k-mesh to the true extrema, and the spin–orbit shift", "in choosing the cells, any more or less N than a stoichiometric face has was priced at whichever end of the semiconductor's range of chemical potentials favours it least", "the search could add or remove outer atoms, so the element that meets the contact needn't be the one that usually ends this face"], "electron_barrier_eV": 2.97, "hole_barrier_eV": 2.64, "hse06_band_gap_eV": 5.61, "interface_energy_J_per_m2": 1.62, "interface_energy_with_no_reservoir_J_per_m2": 2.0, "values_are": "means over the cells", "cells_without_a_result": 0, "barrier_standard_error_eV": 0.27, "barrier_standard_error_is": "from the 0.27 eV by which such a contact's cells usually scatter", "chemical_potentials_against_the_elements_eV": {"Al": -1.63, "N": -1.63, "Y": -1.18, "Rh": -0.59}, "cells": [{"contact_face": "(111)", "contact_strains_percent": [1.5, 1.5], "area_angstrom2": 25.1, "formula": "Al26N26Rh12Y7", "electron_barrier_eV": 2.97, "hole_barrier_eV": 2.64, "interface_energy_J_per_m2": 1.62, "rough_electron_barrier_at_the_opposite_face_eV": 1.8, "k_mesh": [6, 6, 1], "largest_force_eV_per_angstrom": 0.134, "relaxation_settled": true, "thickest_mixed_layer_angstrom": 0.0, "contact_atoms": 19, "contact_atoms_over_3.6_angstrom_from_the_semiconductors": 12, "structure_from_the_learned_potential": {"lattice_angstrom": [[0.0, 5.38, 0.0], [-4.659, -2.69, 0.0], [1.373, 0.982, 35.542]], "species": ["Y", "Rh", "Rh", "Rh", "Y", "Rh", "Y", "N", "N", "N", "Al", "Al", "Al", "N", "N", "N", "Al", "Al", "Al", "N", "N", "N", "Al", "Al", "Al", "N", "N", "N", "Al", "Al", "Al", "N", "N", "N", "Al", "Al", "Al", "N", "N", "N", "Al", "Al", "Al", "N", "N", "N", "Al", "Al", "Al", "N", "N", "N", "Al", "Al", "Al", "N", "N", "Al", "Al", "Y", "Rh", "Rh", "Rh", "Y", "Rh", "Y", "Rh", "Rh", "Rh", "Y", "Rh"], "cartesian_positions_angstrom": [[-1.567, 0.887, -15.865], [-1.536, 3.654, -14.302], [-3.845, 2.16, -14.279], [-3.983, -0.471, -14.295], [-1.558, 0.893, -12.533], [-0.032, 3.567, -12.074], [-3.112, -1.795, -12.009], [-1.591, 2.67, -10.336], [-3.074, -0.028, -10.333], [0.004, 0.037, -10.334], [-1.511, 4.488, -9.655], [-3.122, 1.75, -9.656], [-0.028, 1.822, -9.653], [-1.547, 4.481, -7.788], [-3.109, 1.788, -7.789], [-0.003, 1.798, -7.787], [-3.105, -0.004, -7.163], [0.001, 0.002, -7.163], [-1.557, 2.689, -7.163], [-3.106, -0.001, -5.284], [-0.0, -0.001, -5.284], [-1.554, 2.689, -5.283], [-0.0, 1.792, -4.671], [-1.553, 4.482, -4.671], [-3.106, 1.792, -4.671], [0.0, 1.793, -2.781], [-1.553, 4.483, -2.781], [-3.106, 1.793, -2.781], [-3.106, 0.0, -2.193], [0.0, 0.0, -2.193], [-1.553, 2.69, -2.193], [-3.106, 0.0, -0.294], [0.0, 0.0, -0.294], [-1.553, 2.69, -0.294], [0.0, 1.793, 0.294], [-1.553, 4.483, 0.294], [-3.106, 1.793, 0.294], [0.0, 1.793, 2.193], [-1.553, 4.483, 2.193], [-3.106, 1.793, 2.193], [-3.106, 0.0, 2.781], [0.0, 0.0, 2.781], [-1.553, 2.69, 2.781], [-3.104, -0.002, 4.673], [-0.002, -0.001, 4.673], [-1.554, 2.695, 4.801], [0.047, 1.766, 5.25], [-1.553, 4.542, 5.264], [-3.154, 1.764, 5.251], [0.027, 1.771, 7.163], [-3.129, 1.771, 7.166], [-1.552, -0.863, 7.201], [-1.552, 2.686, 7.256], [-4.642, -2.687, 7.859], [-3.123, -0.001, 7.861], [-4.526, -2.632, 9.691], [-3.23, 0.049, 9.695], [-3.23, 1.721, 10.571], [-4.504, -0.974, 10.603], [-1.542, -0.736, 11.083], [-1.523, 1.926, 12.411], [-3.842, -2.17, 12.776], [-3.868, 0.573, 12.799], [-1.639, -0.817, 14.336], [-0.222, 1.841, 14.776], [-3.215, 1.859, 15.4], [-0.938, 3.204, 16.966], [-3.278, -0.822, 16.935], [-0.93, 0.516, 16.98], [-3.296, 1.87, 18.626], [-1.765, -0.829, 19.12]]}, "structure_relaxed_in_r2scan": {"lattice_angstrom": [[0.0, 5.38, 0.0], [-4.659, -2.69, 0.0], [1.458, 1.033, 35.465]], "species": ["Y", "Rh", "Rh", "Rh", "Y", "Rh", "Y", "N", "N", "N", "Al", "Al", "Al", "N", "N", "N", "Al", "Al", "Al", "N", "N", "N", "Al", "Al", "Al", "N", "N", "N", "Al", "Al", "Al", "N", "N", "N", "Al", "Al", "Al", "N", "N", "N", "Al", "Al", "Al", "N", "N", "N", "Al", "Al", "Al", "N", "N", "N", "Al", "Al", "Al", "N", "N", "Al", "Al", "Y", "Rh", "Rh", "Rh", "Y", "Rh", "Y", "Rh", "Rh", "Rh", "Y", "Rh"], "cartesian_positions_angstrom": [[-1.609, 0.858, -16.033], [-1.583, 3.568, -14.381], [-3.922, 2.189, -14.341], [-3.948, -0.468, -14.368], [-1.584, 0.877, -12.777], [-0.088, 3.541, -12.114], [-3.135, -1.799, -11.999], [-1.59, 2.692, -10.283], [-3.09, -0.031, -10.281], [0.02, 0.028, -10.273], [-1.515, 4.501, -9.661], [-3.112, 1.747, -9.658], [-0.037, 1.82, -9.658], [-1.546, 4.48, -7.764], [-3.11, 1.788, -7.763], [-0.002, 1.801, -7.763], [-3.102, -0.003, -7.17], [0.001, 0.004, -7.172], [-1.557, 2.689, -7.169], [-3.105, -0.004, -5.273], [0.003, 0.002, -5.274], [-1.556, 2.691, -5.272], [-0.002, 1.794, -4.678], [-1.551, 4.484, -4.678], [-3.106, 1.791, -4.678], [0.0, 1.793, -2.781], [-1.553, 4.483, -2.781], [-3.106, 1.793, -2.781], [-3.106, 0.0, -2.193], [0.0, 0.0, -2.193], [-1.553, 2.69, -2.193], [-3.106, 0.0, -0.294], [0.0, 0.0, -0.294], [-1.553, 2.69, -0.294], [0.0, 1.793, 0.294], [-1.553, 4.483, 0.294], [-3.106, 1.793, 0.294], [0.0, 1.793, 2.193], [-1.553, 4.483, 2.193], [-3.106, 1.793, 2.193], [-3.106, 0.0, 2.781], [0.0, 0.0, 2.781], [-1.553, 2.69, 2.781], [-3.105, -0.001, 4.678], [-0.004, -0.003, 4.678], [-1.552, 2.694, 4.668], [-0.003, 1.794, 5.265], [-1.555, 4.482, 5.284], [-3.104, 1.795, 5.265], [-0.004, 1.796, 7.153], [-3.106, 1.791, 7.153], [-1.553, -0.894, 7.199], [-1.556, 2.68, 7.744], [-4.643, -2.679, 7.786], [-3.122, 0.007, 7.79], [-4.522, -2.6, 9.633], [-3.232, 0.087, 9.641], [-3.087, 1.813, 10.361], [-4.65, -0.889, 10.383], [-1.542, -0.824, 10.836], [-1.52, 1.913, 12.4], [-3.841, -2.148, 12.636], [-3.866, 0.586, 12.655], [-1.626, -0.79, 14.126], [-0.141, 1.883, 14.676], [-3.189, 1.9, 15.218], [-0.912, 3.243, 16.799], [-3.232, -0.792, 16.778], [-0.908, 0.531, 16.799], [-3.26, 1.885, 18.452], [-1.722, -0.808, 18.957]]}}], "notes_on_the_results": {"notes": ["the search could add or remove atoms at the chemical potentials given, as if from a reservoir, and the interface energy includes what that gained; had the two crystals been their only source, with pure elements left over, the same cells would give 2.00 J/m², or less if those elements reacted in turn"]}, "run_times": ["structure search with the learned potential PET-MAD (71 atoms): 300 s on 16 vCPUs (Intel Xeon).", "r²SCAN relaxation in our DFT code (71 atoms): 185 s on 16 vCPUs (Intel Xeon).", "r²SCAN single point in our DFT code (71 atoms): 104 s on 16 vCPUs (AMD EPYC)."]}